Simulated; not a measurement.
{"formula": "Ba3TiIr2O9", "space_group": "P6_3/mmc", "property": "electric field gradients and quadrupole couplings", "method": {"name": "r²SCAN", "program": "dft", "known_error": "These runs use the DFT code's usual PAW data, as the ground state did."}, "notes": ["The gradients are for atoms at rest. Vzz is the tensor's principal value of largest size. A coupling is the size of eQVzz/h, for the isotope's tabulated quadrupole moment Q (Stone, IAEA, INDC(NDS)-0833, 2021). A site's number counts its element's sites in the structure's order.", "Spin–orbit coupling is left out, which can move the gradients at and beside Ir. In our tests it moved some heavy elements' by next to nothing, and Bi's in Bi₂Se₃ by over half.", "The gradients are those of the magnetic state, whose order, uneven filling of the orbitals or slight distortion can give a site a gradient or an asymmetry that the structure's symmetry forbids. Where it makes a site's atoms differ, the largest is given. An NQR line leaves out the hyperfine field of that order, which would split it.", "The gradient at Ir depends on how its open d shell is filled, which spin–orbit coupling, left out here, can change. In our tests on four salts of Fe with nearly degenerate d orbitals, the splittings were mostly 1.6 to 3 times too large.", "The remaining notes are on the crystal's structure and ground state.", "Without a U, r²SCAN can turn an insulating oxide or halide with moments into a metal.", "The magnetic orders were compared without spin–orbit coupling, which is strong on Ir, and can change which is lowest.", "r²SCAN can give a metal moments that are too large, or that the real one lacks, and can choose the wrong order."], "caution": "Some of these results are doubtful; see the notes after them.", "structure": {"cell": {"a": 5.711, "c": 14.235}, "sites": [["Ba", "2b", 0, 0, 0.25], ["Ba", "4f", "1/3", "2/3", 0.0892], ["Ti", "2a", 0, 0, 0], ["Ir", "4f", "1/3", "2/3", 0.6569], ["O", "6h", 0.5125, 0.025, 0.25], ["O", "12k", 0.1642, 0.3284, 0.5785]], "relaxed_in": "r²SCAN", "starting_structure": "a guess, made by putting other elements into another crystal's structure, and relaxing or resizing it with learned potentials"}, "values": {"sites": {"Ba1": {"Vzz_1e21_V_per_m2": 2.22, "asymmetry": 0.0, "isotope": "137Ba", "quadrupole_coupling_size_MHz": 12.7, "highest_NQR_line_MHz": 6.34}, "Ba2": {"Vzz_1e21_V_per_m2": 4.42, "asymmetry": 0.0, "isotope": "137Ba", "quadrupole_coupling_size_MHz": 25.2, "highest_NQR_line_MHz": 12.6}, "Ti": {"Vzz_1e21_V_per_m2": 1.02, "asymmetry": 0.0, "isotope": "49Ti", "quadrupole_coupling_size_MHz": 6.07, "highest_NQR_line_MHz": 1.3}, "Ir": {"Vzz_1e21_V_per_m2": 8.69, "asymmetry": 0.0, "Vzz_axis": "along c", "isotope": "191Ir", "quadrupole_coupling_size_MHz": 171, "highest_NQR_line_MHz": 85.7}, "O1": {"Vzz_1e21_V_per_m2": -9.39, "asymmetry": 0.28, "isotope": "17O", "quadrupole_coupling_size_MHz": 5.81, "highest_NQR_line_MHz": 1.72}, "O2": {"Vzz_1e21_V_per_m2": 8.55, "asymmetry": 0.06, "isotope": "17O", "quadrupole_coupling_size_MHz": 5.29, "highest_NQR_line_MHz": 1.59}}}, "ground_state": {"method": "r²SCAN", "program": "dft", "energy_above_hull_meV_per_atom": 0, "magnetic_order": "ferromagnetic"}, "notes_on_the_results": {"notes": ["By Löwdin's projections in the DFT code, Ir's d orbitals hold 7.05 electrons, and dxy + dx²−y² − (dxz + dyz)/2 − dz² is +0.18, with z along the axis of Vzz. These counts move charge from anions to cations, so they compare only between sites with like neighbours, and to about 0.03 electron. A positive imbalance makes Vzz more positive, but uneven p orbitals, which aren't counted, often outweigh it.", "The gradient at Ir is less sure than the known error says.", "At Ba1, Ba2, Ti, O1 and O2, a coarser mesh of k-points may change the gradient by up to a quarter, or by 0.04 × 10²¹ V/m² where it is small.", "The remaining notes are on the crystal's structure and ground state.", "The Ir ions lie on a symmetry axis and, by a rough count from the net moment, may have their d level partly filled, and no run started from a Jahn–Teller distortion that alternates from ion to ion. So r²SCAN could have missed a gap that needs such a distortion, or an order of the orbitals or charges.", "The ground state's Fermi level lies about 0.5 eV below a gap of about 1.6 eV, with 4 holes between them for every 30 atoms."]}, "run_times": {"this_property": ["r²SCAN single point with electric field gradients (30 atoms, 324 k-points, spin-polarised): 3.4 min on 4 vCPUs (Intel Xeon).", "r²SCAN single point with electric field gradients on a coarser k-mesh as a check (30 atoms, 192 k-points, spin-polarised): 3.4 min on 4 vCPUs (Intel Xeon).", "r²SCAN single point (30 atoms, 324 k-points, spin-polarised): 79 s on 16 vCPUs (AMD EPYC).", "Together these used 48 vCPU-minutes."]}}